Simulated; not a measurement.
{"formula": "Hf3Zr2Rh2", "space_group": "C2/m", "property": "Bader charges", "method": {"name": "r²SCAN, with Bader's analysis of the density", "program": "our DFT code", "known_error": "In our tests on over 100 crystals, our DFT code's and VASP's mean charges of an element differed by 0.01 e in the median, and by about 0.3 e at most, in perchlorates, where our DFT code's match a calculation with all the electrons."}, "notes": ["Sites are numbered by element in the order of the structure's list, and are given only where an element's atoms differ by 0.05 e or more.", "A Bader charge is not an oxidation state: in a salt it's usually smaller, and in an alloy it also counts how the atoms share the space.", "Our own script averages the atoms' charges, and gives any maximum of the density on a bond between two like atoms of a non-metal or metalloid to those atoms.", "Electrons between the atoms, as in an electride, count as an atom's unless the density has a maximum there.", "The values leave out spin–orbit coupling."], "values": {"mean_charges_e": {"Hf": 0.87, "Zr": 0.97, "Rh": -2.28}, "charges_of_unlike_sites_e": {"Hf1": 0.98, "Hf2": 0.81}, "mean_basin_volumes_Å3": {"Hf": 18.4, "Zr": 18.4, "Rh": 25.2}}, "structure": {"cell": {"a": 11.449, "b": 3.317, "c": 8.263, "beta": 114.64}, "sites": [["Hf", "2a", 0, 0, 0], ["Hf", "4i", 0.1144, 0, 0.4448], ["Zr", "4i", 0.3493, 0, 0.187], ["Rh", "4i", 0.3322, 0, 0.7653]], "relaxed_in": "r²SCAN", "starting_structure": "a calculated one from the Alexandria database"}, "ground_state": {"method": "r²SCAN", "program": "our DFT code", "energy_above_hull_meV_per_atom": 43, "magnetic_order": "none"}, "run_times": {"this_property": ["Our DFT code, r²SCAN single point with Bader charges (7 atoms, 735 k-points): 17 s on 16 vCPUs (AMD EPYC)."]}}